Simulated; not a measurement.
{"formula": "Cs2MoBr2Cl4", "space_group": "I4/mmm", "property": "band gap", "method": {"name": "HSE06, without phonons or spin–orbit coupling", "program": "dft", "known_error": "In our one test on a magnet of a 4d or 5d metal HSE06's gap was about 2 eV wider than the measured one, and in 44 magnetic insulators of 3d metals it missed by 0.7 eV on average."}, "notes": ["Whether the gap is direct is judged in the zone of the magnetic cell, which is twice as large as the crystal's primitive cell and folds its bands.", "An atomic sphere holds only a third to three quarters of a 4d or 5d ion's spin.", "The remaining notes are on the crystal's structure and ground state.", "r²SCAN+U+rVV10 can choose the wrong magnetic order, or give one to a crystal that really has none."], "caution": "The crystal's structure or ground state is in some doubt; see the notes after the results.", "structure": {"cell": {"a": 7.325, "c": 10.456}, "sites": [["Cs", "4d", 0, 0.5, 0.25], ["Mo", "2a", 0, 0, 0], ["Br", "4e", 0, 0, 0.248], ["Cl", "8h", 0.2304, 0.2304, 0]], "relaxed_in": "r²SCAN+U+rVV10 (U = 2.7 eV on Mo)", "starting_structure": "a calculated one, made by putting other elements into a structure from the Materials Project or the Crystallography Open Database and relaxing it with the learned potential PET-OMat"}, "values": {"band_gap_eV": 1.48, "gap_type": "direct", "least_direct_gap_eV": 1.48, "sizes_of_the_largest_moments_within_atomic_spheres_μB": {"Mo": 1.39}}, "ground_state": {"method": "r²SCAN+U+rVV10", "program": "dft", "energy_above_hull_meV_per_atom": 0, "band_gap_eV": 1.18, "magnetic_order": "antiferromagnetic"}, "notes_on_the_results": {"notes": ["The remaining notes are on the crystal's structure and ground state.", "The gap in r²SCAN+U+rVV10 may be too narrow, but a U on Mo or W can also open a gap in a crystal that is really a metal."]}, "run_times": {"this_property": ["HSE06 single point with band energies (18 atoms, 18 k-points, bands at 4 k-points, spin-polarised): 25 s on 16 vCPUs (AMD EPYC).", "HSE06 single point with band energies (18 atoms, 18 k-points, bands at 4 k-points, spin-polarised): 27 s on 32 vCPUs (AMD EPYC).", "PBEsol+U single point, 2 runs (18 atoms, 4 k-points, spin-polarised): 10 to 11 s each on 4 vCPUs (Intel Xeon).", "PBEsol+U search for the lowest filling of the orbitals (18 atoms, 4 k-points, spin-polarised, light settings): 59 s on 4 vCPUs (Intel Xeon).", "Together these used 26 vCPU-minutes."]}}